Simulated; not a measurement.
{"formula": "La2MoO6", "space_group": "I-42m", "property": "second-order optical susceptibility", "method": {"name": "r²SCAN perturbation theory to third order, for the electrons at low frequency with the ions held", "program": "The DFT code, with our own scripts for the figures over directions", "known_error": "In our tests on 17 crystals with gaps over 1.5 eV in r²SCAN, a main entry was typically 15% from the one measured with infrared light and at worst 3 times it, in NaNO₂, and small entries were far rougher."}, "notes": ["The response has local fields but no excitons, and keeps r²SCAN's own gap, which is about 4.0 eV on its k-mesh, though a mesh can miss the band edges.", "d is half of χ⁽²⁾, in Voigt's notation with x, y and z along a, b and c. Symmetry, and Kleinman's at low frequency, gives the entries that aren't listed, and all change sign in the inverted crystal.", "A powder's d is Kurtz and Perry's root mean square over orientations, which ignores phase matching. The largest d is a size, without its sign.", "The remaining notes are on the crystal's structure and ground state.", "A real form can lie above another if it is made at high pressure or temperature. DFT can also misrank two forms, as r²SCAN puts rutile above anatase, and hcp Co above bcc.", "In a wide-gap oxide of Ti, V, Nb, Ta, Mo or W, the gap in r²SCAN is typically 0 to 15% below the measured edge of absorption, by our tests."], "caution": "The crystal's structure or ground state is in some doubt; see the notes after the results.", "values": {"powder_d_pm_per_V": 0.51, "largest_d_with_pump_and_harmonic_polarised_alike_pm_per_V": 0.7, "light_polarised_for_that_d": "at θ = 55° from z and φ = 45° from x", "d_pm_per_V": {"d14": -0.61}, "refractive_indices_for_light_polarised": {"across c": 1.969, "along c": 1.969}, "miller_ratio_pm_per_V": 0.022}, "structure": {"cell": {"a": 4.288, "c": 16.214}, "sites": [["La", "4e", 0, 0, 0.3202], ["Mo", "2a", 0, 0, 0], ["O", "4d", 0, 0.5, 0.25], ["O", "8i", 0.231, 0.231, 0.0662]], "relaxed_in": "r²SCAN", "starting_structure": "a calculated one from the Materials Project"}, "ground_state": {"method": "r²SCAN", "program": "dft", "energy_above_hull_meV_per_atom": 84, "magnetic_order": "none"}, "notes_on_the_results": {"notes": ["Miller's ratio is the powder's d over the cube of the mean linear susceptibility. The run bounds its own numerical error at 0.01 pm/V in an entry of d.", "The remaining notes are on the crystal's structure and ground state.", "In a separate calculation of its elastic constants at 0 K, a strain lowered the structure's energy, so it came out mechanically unstable. These values are for it undistorted.", "The crystal lies 84 meV per atom above another structure of this formula, one from the Materials Project in space group I4_1/acd."]}, "run_times": {"this_property": ["r²SCAN DFPT Raman tensors and χ⁽²⁾ with their ground state (9 atoms, 4×4×4 k-mesh, 6×6×6 k-mesh for the field's response in a reduced basis): 5.3 min on 16 vCPUs (AMD EPYC)."]}}